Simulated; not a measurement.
{"formula": "Cs2TlSb2Cl9", "space_group": "P-3m1", "property": "spin–orbit splittings at the band edges", "method": {"name": "r²SCAN with spin–orbit coupling", "program": "dft", "known_error": "In our tests on 11 semiconductors with no atom heavier than tellurium, r²SCAN's split-off energies were typically 5% under the measured ones (in Carrier and Wei, arXiv:cond-mat/0403409), while its gaps are usually too narrow, and its spin splittings have had only one test against measurement (Sakano et al., arXiv:1205.3005)."}, "notes": ["The bands, and so the gap, were made self-consistent with spin–orbit coupling, with no atom moved.", "The crystal has an inversion, which with time reversal keeps every level twofold, so no band's spins are split.", "The remaining notes are on the crystal's structure and ground state.", "Without spin–orbit coupling, the gap in r²SCAN+rVV10 of a halide of Tl or Pb is typically about 10% too narrow.", "With spin–orbit coupling a gap in r²SCAN+rVV10 is usually too narrow, so it needn't be nearer the real one than the gap without."], "structure": {"cell": {"a": 7.386, "c": 9.246}, "sites": [["Cs", "2d", "1/3", "2/3", 0.3327], ["Tl", "1a", 0, 0, 0], ["Sb", "2d", "1/3", "2/3", 0.8094], ["Cl", "3e", 0.5, 0, 0], ["Cl", "6i", 0.1675, 0.8325, 0.6639]], "relaxed_in": "r²SCAN+rVV10", "starting_structure": "a calculated one, made by putting other elements into a structure from the Materials Project or the Crystallography Open Database and relaxing it with the learned potential PET-OMat"}, "values": {"r²SCAN_gap_without_the_coupling_eV": 2.47, "r²SCAN_gap_with_the_coupling_eV": 2.22, "valence_top_at": "Γ", "conduction_bottom_at": "A", "valence_spin_splitting_meV": 0, "valence_spin_splitting_coefficient_α_eV_Å": 0, "conduction_spin_splitting_meV": 0, "conduction_spin_splitting_coefficient_α_eV_Å": 0}, "ground_state": {"method": "r²SCAN+rVV10", "program": "dft", "energy_above_hull_meV_per_atom": 18, "magnetic_order": "none"}, "notes_on_the_results": {"notes": ["Without the coupling, neither edge is a threefold level that lies clear of the other bands, so no split-off energy is given."]}, "run_times": {"this_property": ["r²SCAN single point, 2 runs (14 atoms): 10 s (18 k-points) and 18 s (100 k-points) on 4 vCPUs (Intel Xeon).", "r²SCAN single point with band energies, 2 runs (14 atoms, 18 k-points): 13 s (bands at 14 k-points) and 20 s (bands at 25 k-points) on 4 vCPUs (Intel Xeon).", "r²SCAN+SOC single point with band energies (14 atoms, 18 k-points, with a search for the band edges over many further k-points): 11 s on 16 vCPUs (Intel Xeon).", "Together these used 7.0 vCPU-minutes."]}}